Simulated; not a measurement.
{"formula": "ZrSe3", "space_group": "P2_1/m", "property": "surface energy and band edges", "of": {"face": "(1 0 0)", "termination": "Se, with Se at 0.66 Å and Zr at 0.93 Å beneath it as cut"}, "method": {"name": "r²SCAN+rVV10 on a slab, with HSE06 for the band edges that are marked so", "program": "dft", "known_error": "In our tests on ten faces, ionisation energies were on average 0.4 eV off in HSE06 and 0.8 in r²SCAN, and up to 1.1 and 1.7 too low (MgO), and seven faces' affinities 0.3 and 0.4 eV off on average, and up to 0.9 and 1.2; the surface energy is untested."}, "notes": ["Layers, chains or molecules can stay where the learned potential left them, with forces under the limit, so the outer atoms' moves are unsure.", "The cut breaks 5.6 Zr–Se (2.88 Å) bonds per nm², for the two new faces together.", "The slab is bare and stoichiometric. A learned potential (PET-OMat) chose its cut and starting positions, from which r²SCAN+rVV10 relaxed it, with its middle held. A reconstruction may have been missed."], "caution": "The crystal's structure or ground state is in some doubt; see the notes after the results.", "structure": {"cell": {"a": 5.438, "b": 3.762, "c": 9.494, "beta": 97.56}, "sites": [["Zr", "2e", 0.2144, 0.25, 0.3435], ["Se", "2e", 0.0445, 0.25, 0.8267], ["Se", "2e", 0.6141, 0.25, 0.8326], ["Se", "2e", 0.737, 0.25, 0.4456]], "relaxed_in": "r²SCAN+rVV10", "starting_structure": "a measured one from the Crystallography Open Database", "slab": {"atoms": 32, "thickness_A": 21.6, "surface_cell": {"a": 3.76, "b": 9.49, "gamma": 90.0}}}, "values": {"surface_energy_J_per_m2": 0.39, "ionisation_energy_eV": 5.24, "electron_affinity_eV": 4.63, "ionisation_energy_hse06_eV": 5.43, "electron_affinity_hse06_eV": 4.39, "gap_at_face_eV": 0.61, "tensile_surface_stress_averaged_over_directions_N_per_m": 0.1, "outer_atoms_move_out_from_slab_middle_A": {"Se": 0.14}}, "ground_state": {"method": "r²SCAN+rVV10", "program": "dft", "energy_above_hull_meV_per_atom": 0, "magnetic_order": "none"}, "notes_on_the_results": {"notes": ["The remaining notes are on the crystal's structure and ground state.", "At its size, the gap in r²SCAN+rVV10 is typically 20 to 40% too narrow, by our tests, and can be under half the real one."]}, "run_times": {"this_property": ["The learned potential PET-OMat, first guess at the structure, which DFT may not use (8 atoms): 11 s on 4 vCPUs (Intel Xeon).", "The learned potential PET-OMat, screening and relaxations of candidate slabs, 3 runs (at most 128 atoms): from 27 s (1 face) to 2.6 min (13 faces) on 16 vCPUs (AMD EPYC), summing to 3.5 min.", "r²SCAN+rVV10 relaxation in a fixed cell, 8 runs (cell with vacuum): from 39 s (24 atoms, 30 k-points, 2 steps) to 3.5 min (24 atoms, 18 k-points, 5 steps) on 16 vCPUs, summing to 16 min.", "r²SCAN+rVV10 single point, 8 runs (cell with vacuum): from 20 s (24 atoms, 24 k-points) to 2.1 min (40 atoms, 24 k-points) on 16 vCPUs, summing to 6.7 min.", "r²SCAN+rVV10 single point, 7 runs: from 10 s (8 atoms, 168 k-points) to 91 s (24 atoms, 10 k-points, cell with vacuum) on 4 vCPUs, summing to 5.0 min.", "r²SCAN+rVV10 single point with band energies, 4 runs (cell with vacuum): from 56 s (24 atoms, 48 k-points, bands at 33 k-points) to 2.2 min (40 atoms, 24 k-points, bands at 21 k-points) on 16 vCPUs (AMD EPYC), summing to 6.0 min.", "r²SCAN+rVV10 single point with band energies, 2 runs (8 atoms, bands at 1 k-point): 7 s (80 k-points) and 9 s (120 k-points) on 4 vCPUs (AMD EPYC).", "HSE06 single point with band energies (8 atoms, 80 k-points, bands at 4 k-points): 60 s on 16 vCPUs (AMD EPYC).", "HSE06 single point, 4 runs (cell with vacuum): from 1.9 min (16 atoms, 15 k-points) to 21 min (24 atoms, 10 k-points) on 16 vCPUs, summing to 53 min.", "Together these used 23 vCPU-hours.", "These runs were for 4 cuts of its faces together."]}}